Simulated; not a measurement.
{"formula": "FeAs4", "space_group": "C2/m", "property": "band gap under pressure", "method": {"name": "r²SCAN, from cells of slightly less and more volume with the shape and atoms relaxed, at 0 K", "program": "dft", "known_error": "In our tests of r²SCAN on nine mostly stiff crystals without moments, the gap's dE/d ln V was on average 1.0 eV from the measured one and its dE/dP 7 meV per GPa, though a soft crystal's error per GPa can be many times that."}, "notes": ["The remaining notes are on the crystal's structure and ground state.", "r²SCAN puts the magnetic metals Cr, Fe and Co too low in energy beside many of their compounds, so one that has been made can seem unstable, most of all where that element is among its competing phases."], "caution": "Some of these results are doubtful; see the notes after them.", "values": {"gap_slope_with_pressure_meV_per_GPa": 2.9, "gap_slope_with_log_volume_eV": -0.32, "least_direct_gap_slope_with_log_volume_eV": -0.66, "hydrostatic_bulk_modulus_GPa": 109}, "structure": {"cell": {"a": 10.292, "b": 3.753, "c": 4.955, "beta": 108.92}, "sites": [["Fe", "2a", 0, 0, 0], ["As", "4i", 0.2209, 0, 0.323], ["As", "4i", 0.4419, 0, 0.2364]], "relaxed_in": "r²SCAN", "starting_structure": "a calculated one, made by putting other elements into a structure from the Materials Project or the Crystallography Open Database and relaxing it with the learned potential PET-OMat"}, "ground_state": {"method": "r²SCAN", "program": "dft", "energy_above_hull_meV_per_atom": 12, "band_gap_eV": 0.22, "magnetic_order": "none"}, "notes_on_the_results": {"notes": ["With 1% less and more volume (steps of 0.01 in ln V), and the shape and atoms relaxed, the pressure changes by +1.12 and −1.07 GPa, which is a bulk modulus of 109 GPa. Each 1% of volume changes a by 0.29%, b by 0.38% and c by 0.33%, and the angles too.", "The r²SCAN gap changes by +4 meV when squeezed and by −3 meV when stretched, so dE/d ln V is −0.32 eV and dE/dP is 2.9 meV per GPa.", "The least direct gap changes by +7 meV when squeezed and by −6 meV when stretched, so its dE/d ln V is −0.66 eV and its dE/dP is 6.0 meV per GPa.", "A slope of under 1 eV in the volume is within the method's error, so even its sign is unsure.", "The remaining notes are on the crystal's structure and ground state.", "In r²SCAN, a gap as narrow as this crystal's is often half the real one, or less."]}, "run_times": {"this_property": ["r²SCAN relaxation in a fixed cell, 7 runs (5 atoms, 420 k-points): from 7 s (2 steps) to 11 s (4 steps) on 16 vCPUs (AMD EPYC), summing to 62 s.", "r²SCAN single point with band energies, 3 runs (5 atoms, bands at 402 k-points): from 25 s (240 k-points) to 26 s (288 k-points) on 4 vCPUs (AMD EPYC), summing to 76 s.", "Together these used 22 vCPU-minutes."]}}